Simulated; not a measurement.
{"formula": "HgScF5", "space_group": "Immm", "property": "band gap", "method": {"name": "HSE06, without phonons or spin–orbit coupling, but for the values that name the coupling", "program": "dft"}, "notes": ["The change that spin–orbit coupling makes to the gap is from HSE06 made self-consistent with it.", "Coordinates of k are in the reciprocal axes of the conventional cell."], "values": {"band_gap_eV": 4.89, "gap_type": "indirect", "valence_top_at": "zone-boundary point k = (0.5, 0, 0.5)", "conduction_bottom_at": "Γ", "least_direct_gap_eV": 5.75, "least_direct_gap_at": "Γ", "band_gap_with_spin_orbit_eV": 4.77, "least_direct_gap_with_spin_orbit_eV": 5.57}, "structure": {"cell": {"a": 4.012, "b": 6.783, "c": 8.252}, "sites": [["Hg", "2a", 0, 0, 0], ["Sc", "2c", 0.5, 0.5, 0], ["F", "2d", 0.5, 0, 0.5], ["F", "4h", 0, 0.2959, 0.5], ["F", "4i", 0, 0, 0.2573]], "relaxed_in": "r²SCAN+rVV10", "starting_structure": "a calculated one from the Alexandria database"}, "ground_state": {"method": "r²SCAN+rVV10", "program": "dft", "energy_above_hull_meV_per_atom": 65, "band_gap_eV": 3.46, "band_gap_with_spin_orbit_eV": 3.33, "magnetic_order": "none"}, "notes_on_the_results": {"on_the_method": {"known_error": "In our tests on ten ionic halides to which it gave 4 to 6 eV, HSE06 was 1.1 to 2.6 eV narrower than the measured band gap."}}, "run_times": {"this_property": ["HSE06 single point with band energies, 2 runs (7 atoms, 45 k-points): 4 s (bands at 1 k-point) and 7 s (bands at 5 k-points) on 16 vCPUs (Intel Xeon).", "HSE06+SOC single point with band energies (7 atoms, 45 k-points, bands at 1 k-point): 26 s on 16 vCPUs (Intel Xeon).", "Together these used 9.9 vCPU-minutes."]}}